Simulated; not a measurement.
{"material": "MoS₂ on ZrSe₂", "family": "stacked monolayers of transition-metal dichalcogenides", "design": {"first": "ZrSe2", "second": "MoS2"}, "what": "The band offsets of one monolayer on another. The barrier for an electron is the second sheet's conduction edge less the first's, and for a hole the first's valence edge less the second's. Where a sheet's two faces are of different elements, the one named last faces the other sheet. A polar sheet's free structure may be given either way up. No sheet's stability was tested. Structures are Cartesian, in Å.", "method": "Each free sheet is relaxed in r²SCAN+rVV10 within its structure type, after a rough relaxation in PBEsol. Its band edges against the vacuum are HSE06's, with r²SCAN's shift by spin–orbit coupling. A slightly strained common cell, relaxed in r²SCAN+rVV10, adds the dipole that joining makes. It stands for a twisted or incommensurate stack, on which the spacing and binding depend. The sheets' mixing of states and screening of each other are left out, as are excitons, and an alloy is one ordered cell. All is in VASP, without spin polarisation.", "check_against_measurements": {"summary": "Five measured barriers for electrons, all between dichalcogenides of Mo, W or Pt, were missed by 0.07 eV on average, and the difference between two that share a sheet by 0.13 eV, against 0.29 for predicting no change. Three are differences of excitons' energies that neglect their binding, so are probably too small (Baranowski 2017, Catanzaro 2023, Zhao 2024), one is converted from a valence offset (Li 2021, with Goryca 2019's gaps), and the only one from tunnelling spectra was missed by 0.26 eV (Zhang 2025). No polar sheet, no sheet of Zr, Hf or Pd, and no gap or binding energy was checked.", "properties": {"barrier for electrons": {"bar": "missed, with only five measured junctions and four independent changes, where it asks for six of each (their error in a change was 0.13 eV, against 0.29 for predicting none)", "least_change_taken_as_resolved": "0.3 eV"}}, "failed": {"barrier for holes": "an error in a change of 1.12 eV, against a bar of 0.35 and 1.07 for predicting no change, mostly through three doubtful measurements among nine"}}, "caution": "Some of these results are doubtful; see the notes after them.", "first": {"name": "ZrSe2", "formula": "ZrSe2", "structure_type": "octahedra, like CdI₂", "edges_against_the_facing_vacuum_eV": {"r2SCAN": {"valence": -5.984, "conduction": -5.126}, "HSE06": {"valence": -6.212, "conduction": -4.981}, "HSE06_with_spin_orbit_shift": {"valence": -6.053, "conduction": -4.978}}, "edges_in_this_cell's_zone": ["Γ", "M"], "gap_eV": 1.075, "least_direct_gap_eV": 1.757, "vacuum_rise_from_far_to_facing_side_eV": -0.0, "before_relaxing": {"symbols": ["Se", "Zr", "Se"], "cell": [[3.8896, 0.0, 0.0], [-1.9448, 3.368492, 0.0], [0.0, 0.0, 17.069465]], "positions": [[0.0, 2.245662, 7.0], [0.0, 0.0, 8.534733], [1.9448, 1.122831, 10.069465]]}, "relaxed": {"symbols": ["Se", "Zr", "Se"], "cell": [[3.796468, 0.0, 0.0], [-1.898234, 3.287837, 0.0], [0.0, 0.0, 17.132523]], "positions": [[-0.0, 2.191892, 7.0], [-0.0, 0.0, 8.566262], [1.898234, 1.095946, 10.132523]]}}, "second": {"name": "MoS2", "formula": "MoS2", "structure_type": "trigonal prisms, like MoS₂", "edges_against_the_facing_vacuum_eV": {"r2SCAN": {"valence": -6.111, "conduction": -4.344}, "HSE06": {"valence": -6.361, "conduction": -4.207}, "HSE06_with_spin_orbit_shift": {"valence": -6.286, "conduction": -4.212}}, "edges_in_this_cell's_zone": ["K", "K"], "gap_eV": 2.074, "least_direct_gap_eV": 2.074, "vacuum_rise_from_far_to_facing_side_eV": 0.0, "before_relaxing": {"symbols": ["S", "Mo", "S"], "cell": [[3.1571, 0.0, 0.0], [-1.57855, 2.734129, 0.0], [0.0, 0.0, 17.153204]], "positions": [[-0.0, 1.822753, 7.0], [0.0, 0.0, 8.576602], [-0.0, 1.822753, 10.153204]]}, "relaxed": {"symbols": ["S", "Mo", "S"], "cell": [[3.174149, 0.0, 0.0], [-1.587075, 2.748894, 0.0], [0.0, 0.0, 17.111484]], "positions": [[-0.0, 1.832596, 7.0], [-0.0, 0.0, 8.555742], [-0.0, 1.832596, 10.111484]]}}, "alignment": "type I, with both carriers lowest in ZrSe₂", "barriers_from_first_into_second_eV": {"electron": 0.733, "hole": 0.266}, "stack": {"principal_strains": [[-0.0171, -0.0171], [0.0181, 0.0181]], "spacing_A": 3.321, "rigid_binding_meV_per_A2": 15.73, "rise_of_second_sheet_by_the_dipole_eV": -0.033, "before_relaxing": {"symbols": ["Se", "Zr", "Se", "Se", "Zr", "Se", "Se", "Zr", "Se", "S", "Mo", "S", "S", "Mo", "S", "S", "Mo", "S", "S", "Mo", "S"], "cell": [[6.462987, 0.0, 0.0], [-3.231493, 5.597111, 0.0], [0.0, 0.0, 23.583007]], "positions": [[2.154329, 3.731407, 7.0], [-0.0, 3.731407, 8.566262], [1.077165, 1.865704, 10.132523], [2.154329, 0.0, 7.0], [0.0, 0.0, 8.566262], [-2.154329, 3.731407, 10.132523], [-1.077164, 1.865704, 7.0], [3.231493, 1.865704, 8.566262], [4.308658, -0.0, 10.132523], [0.31, 2.035703, 16.583007], [-1.305747, 2.968555, 15.027265], [0.31, 2.035703, 13.471523], [3.541493, 2.035703, 16.583007], [1.925747, 2.968555, 15.027265], [3.541493, 2.035703, 13.471523], [-1.305747, 4.834259, 16.583007], [0.31, 0.17, 15.027265], [-1.305747, 4.834259, 13.471523], [1.925746, 4.834259, 16.583007], [3.541493, 0.17, 15.027265], [1.925746, 4.834259, 13.471523]]}, "relaxed": {"symbols": ["Se", "Zr", "Se", "Se", "Zr", "Se", "Se", "Zr", "Se", "S", "Mo", "S", "S", "Mo", "S", "S", "Mo", "S", "S", "Mo", "S"], "cell": [[6.462987, 0.0, 0.0], [-3.231493, 5.597111, 0.0], [0.0, 0.0, 23.582895]], "positions": [[2.154502, 3.733124, 7.000699], [3.1e-05, 3.73227, 8.598057], [1.082771, 1.864852, 10.18261], [2.154151, -0.001182, 7.0], [0.000248, 5e-06, 8.599677], [4.30756, 3.7304, 10.191182], [-1.076619, 1.866291, 7.001257], [3.231929, 1.865949, 8.593499], [4.304938, 0.002811, 10.188675], [0.30962, 2.03611, 16.582895], [-1.308646, 2.970402, 15.045729], [0.301982, 2.036808, 13.514772], [3.541865, 2.035705, 16.581728], [1.925554, 2.966582, 15.04588], [3.539456, 2.033051, 13.502928], [-1.304712, 4.835271, 16.581877], [0.310804, 0.16973, 15.045991], [-1.302973, 4.837738, 13.505863], [1.926979, 4.83374, 16.582196], [3.543798, 0.169862, 15.044809], [1.928707, 4.828772, 13.509004]]}}, "notes_on_the_results": {"warnings": ["One barrier is too near zero for this method to settle the type of alignment."]}, "run_times": ["r²SCAN+rVV10 relaxation of a free sheet in VASP, on 8×8 k-points (3 atoms): 303 s on 16 vCPUs (Intel Xeon).", "r²SCAN and HSE06 bands of a free sheet in VASP, on 12×12 k-points (3 atoms): 206 s on 16 vCPUs (AMD EPYC).", "r²SCAN bands of a free sheet with spin–orbit coupling in VASP, on 24×24 k-points (3 atoms): 168 s on 16 vCPUs (AMD EPYC).", "r²SCAN+rVV10 relaxation of a free sheet in VASP, on 10×10 k-points (3 atoms): 214 s on 16 vCPUs (AMD EPYC).", "r²SCAN and HSE06 bands of a free sheet in VASP, on 18×18 k-points (3 atoms): 207 s on 16 vCPUs (AMD EPYC).", "r²SCAN bands of a free sheet with spin–orbit coupling in VASP, on 36×36 k-points (3 atoms): 238 s on 16 vCPUs (AMD EPYC).", "r²SCAN+rVV10 search for the stack's spacing in VASP, on 4×4 k-points (21 atoms): 408 s on 16 vCPUs (Intel Xeon).", "r²SCAN+rVV10 relaxation of the stack in VASP, on 4×4 k-points (21 atoms): 868 s on 16 vCPUs (Intel Xeon).", "r²SCAN+rVV10 energy and dipole of the stack in VASP, on 4×4 k-points (21 atoms): 298 s on 16 vCPUs (AMD EPYC).", "r²SCAN+rVV10 energy and dipole of the stack's lower sheet in VASP, on 4×4 k-points (9 atoms): 220 s on 16 vCPUs (Intel Xeon).", "r²SCAN+rVV10 energy and dipole of the stack's upper sheet in VASP, on 4×4 k-points (12 atoms): 214 s on 16 vCPUs (AMD EPYC)."]}